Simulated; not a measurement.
{"formula": "HgRhPuO6", "space_group": "P-31c", "property": "relaxed structure and formation energy", "method": {"name": "r²SCAN", "program": "dft", "known_error": "On compounds of Pa to Cm in our tests, with or without rVV10, it missed over 50 measured formation enthalpies by 0.07 to 0.08 eV per atom and 147 volumes by 2.2% on average."}, "notes": ["A learned potential took the relaxation's first steps, and DFT finished it. No distortion of lower symmetry was looked for, except any that an order of spins or orbitals brings, so the crystal may be unstable against one.", "The values with spin–orbit coupling rest on a further run, with no atom moved and the spins started along c. All the others leave it out. With Pa to Cm we haven't tested the coupling's effect on the formation energy against measurement, and it can differ much between functionals and between programs.", "The hull is built from a list of measured and predicted phases of these elements, in the same method. Most of those were relaxed by a learned potential and then loosely by DFT, which in a few left the potential's cell as it was.", "In our tests the cohesive energies of 22 transition metals missed by 0.4 eV per atom on average, and a compound carries its elements' errors in proportion.", "In our tests the cohesive energies of Th to Cm missed by up to 1 eV per atom.", "The density takes Pu's mass number as 244.", "Our list of phases has no other structure of this formula, so none was compared.", "A partly filled 5f shell has several states in r²SCAN, and a calculation can end in one that is up to 0.1 eV per atom above the lowest, with another gap and another ranking of the magnetic orders.", "The moments on plutonium are the spins alone, without the orbital moment, which opposes the spin and is usually as large or larger. The real moments on plutonium, and their order, may be quite different, or they may vanish.", "Plutonium has no stable isotope, so this crystal is radioactive.", "Its two gaps alone don't show whether spin–orbit coupling has inverted the bands.", "With spin–orbit coupling a gap in r²SCAN is usually too narrow, unless the bands are inverted, so it needn't be nearer the real one than the gap without.", "r²SCAN can choose the wrong magnetic order, or give one to a crystal that really has none."], "values": {"formation_energy_eV_per_atom": -1.484, "energy_above_hull_meV_per_atom": 121, "cohesive_energy_eV_per_atom": 4.39, "band_gap_eV": 0.51, "gap_is_direct": false, "least_direct_gap_eV": 0.62, "density_g_per_cm3": 8.9, "volume_Å3_per_atom": 13.35, "magnetic_order": "antiferromagnetic", "kind_of_order_is_decided_in_this_method": true, "net_moment_μB_per_formula_unit": 0.0, "formation_energy_with_spin_orbit_eV_per_atom": -1.546, "band_gap_with_spin_orbit_eV": 0.3, "dimensions_of_bonding": 3, "is_polar": false, "nearest_neighbours_Å": {"Rh–O": 2.01, "Pu–O": 2.03, "Hg–O": 2.34}, "neighbours": {"Hg": "6 O at 2.34 Å [HgO₆ octahedron, angles 86 to 94°]", "Rh": "6 O at 2.01 Å [RhO₆ octahedron, angles 84 to 92°]", "Pu": "6 O at 2.03 Å [PuO₆ octahedron, angles 83 to 93°]", "O": "1 Rh at 2.01 Å, 1 Pu at 2.03 Å and 1 Hg at 2.34 Å"}, "shortest_distances_of_other_pairs_Å": {"Rh–Pu": 3.01, "Hg–Rh": 3.95, "Hg–Pu": 3.95}, "lowest_mixture_of_other_formulas": [{"formula": "PuO2", "space_group": "Fm-3m", "share_of_atoms": 0.333, "formation_energy_eV_per_atom": -3.581, "structure_is_from": "the Materials Project"}, {"formula": "RhO2", "space_group": "P4_2/mnm", "share_of_atoms": 0.333, "formation_energy_eV_per_atom": -0.956, "structure_is_from": "the Materials Project"}, {"formula": "HgO", "space_group": "Pnma", "share_of_atoms": 0.222, "formation_energy_eV_per_atom": -0.403, "structure_is_from": "the Materials Project"}, {"formula": "O2", "space_group": "C2/m", "share_of_atoms": 0.111, "formation_energy_eV_per_atom": -0.028, "structure_is_from": "the Materials Project"}], "energy_above_that_mixture_meV_per_atom": 121}, "structure": {"cell": {"a": 5.21, "c": 10.219}, "sites": [["Hg", "2b", 0, 0, 0], ["Rh", "2c", "1/3", "2/3", 0.25], ["Pu", "2d", "2/3", "1/3", 0.25], ["O", "12i", 0.0029, 0.3558, 0.1405]], "relaxed_in": "r²SCAN", "before_relaxation": {"source": "a calculated one from the Alexandria database", "space_group": "P-31c", "cell": {"a": 5.264, "c": 10.438}, "sites": [["Hg", "2b", 0, 0, 0], ["Rh", "2c", "1/3", "2/3", 0.25], ["Pu", "2d", "2/3", "1/3", 0.25], ["O", "12i", 0.0022, 0.3567, 0.141]]}}, "notes_on_the_results": {"notes": ["Through its 6 O, Hg shares corners with 6 Rh and 6 Pu. Through its 6 O, Rh shares edges with 3 Pu, and corners with 6 Hg. Through its 6 O, Pu shares edges with 3 Rh, and corners with 6 Hg.", "The formation energy is relative to solid Hg, fcc Rh, distorted δ-Pu (not its usual form, antiferromagnetic in r²SCAN, unlike the real metal) and O₂ molecules.", "The band gap is indirect, from Γ to a point near k = (0.33, 0, 0). The least direct gap lies at a point near k = (0.08, 0.08, 0.11). r²SCAN puts the filled 5f levels of plutonium too high and the empty ones too low, so the real gap may be much wider than r²SCAN's, as it was by 1.5 to 2 eV in our tests of three dioxides. Here k is in the reciprocal axes of the conventional cell."]}, "run_times": {"relaxation_and_ground_state": ["The learned potential PET-OMat, first guess at the structure, which DFT may not use (18 atoms): 8 s on 4 vCPUs (Intel Xeon).", "r²SCAN single point, 5 runs (18 atoms): from 18 s (108 k-points, light settings) to 80 s (108 k-points, spin-polarised, light settings) on 4 vCPUs (Intel Xeon), summing to 4.0 min.", "r²SCAN single point, 13 runs (spin-polarised): from 27 s (18 atoms, 192 k-points) to 2.3 min (36 atoms, 54 k-points, light settings) on 16 vCPUs (Intel Xeon), summing to 14 min.", "r²SCAN relaxation (18 atoms, 75 k-points, spin-polarised, 5 steps): 61 s on 16 vCPUs (Intel Xeon).", "r²SCAN single point with band energies, 2 runs (18 atoms, 196 k-points, spin-polarised): 75 s (bands at 27 k-points) and 89 s (bands at 73 k-points) on 16 vCPUs (Intel Xeon).", "r²SCAN single point with band energies (18 atoms, 75 k-points, bands at 12 k-points, spin-polarised): 2.5 min on 4 vCPUs (Intel Xeon).", "r²SCAN+SOC single point with band energies, 2 runs (18 atoms, 75 k-points): 3.0 min (bands at 12 k-points) and 10 min (with a search for the band edges over many further k-points) on 16 vCPUs (Intel Xeon).", "Together these used 8.7 vCPU-hours."]}}